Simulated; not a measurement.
{"subject": "Diffusion of one Cu adatom on bare wurtzite ZnO(10-10)", "series": ["Adatoms on bare wurtzite ZnO(10-10), in which the adatom changes", "Cu adatoms on bare faces of compounds and semiconductors, in which the substrate changes"], "substrate": "The cell has Zn₆₄O₆₄ and one adatom, in 12.90 × 10.39 Å at 90°, and is 24.8 Å high. The slab was cut from the bulk crystal, with 4 bilayers, of which the lowest 2 are held. Its back is bare. Its lattice constants are r²SCAN+rVV10's. The clean slab was relaxed in each semilocal method, also from one random shake, which found nothing lower by over 0.02 eV.", "method": {"r²SCAN+rVV10": "Plane-wave PAW in the DFT code, with a cutoff of 570 eV (the middle of a smooth one), 2 × 2 k-points shifted off Γ, Gaussian smearing of 0.01 eV extrapolated to zero, and a dipole correction. Spin is collinear, with a free moment. Each site and saddle is converged to 0.03 eV/Å on DFT's own forces, and each saddle's DFT curvature along its path is negative or nearly zero, unless a doubt says otherwise. Forces had an SCF tolerance of 1e-6 eV an atom, which is looser than the default. Each energy had the default, and the program's search for lower electronic states.", "rev-vdW-DF2": "Converged in the same way in the same cell, with a cutoff of 510 eV. Its points began at r²SCAN+rVV10's, and it had no search of its own for other sites or paths.", "PBEsol": "Converged in the same way in the same cell, with a cutoff of 510 eV. r²SCAN+rVV10's points didn't give its barriers, so it had a search of its own, from those paths.", "HSE06+D3(BJ)": "Single points on r²SCAN+rVV10's structures, at 510 eV, with the search for lower electronic states. D3 has its published weights, under which its coefficients can jump along a path, so the barriers are HSE06's without it. Only each route's highest saddle was repeated.", "search": "The learned potential PET-MAD-S v1.6.0 and then PET-OMat-S v1.0.0, corrected to this case's 49 r²SCAN+rVV10 points, proposed the structures. From 18 unlike places it found 3 sites and traced 4 paths between sites. Exchange with the surface's atoms isn't covered. Every energy here is DFT's, but which sites a saddle joins, and the stability of each point in other directions, rest on that corrected potential. Further rounds let routes stop at minima beneath the surface that lie above the lowest site, but DFT converged no lower route, so the sites and routes are the earlier rounds'.", "left_out": "The energies have no zero-point or thermal part, and no spin–orbit coupling. The cell is neutral, and the surface has no defects but those named."}, "known_errors": ["Against 87 measured barriers on flat faces, mostly of metals, r²SCAN+rVV10's median error is 26% (0.08 eV), more often too high than too low, which misses our mark of 20%. Between cases that share an adatom or a substrate and differ by over 0.1 eV, it has the right order in 169 of 186 pairs, with a mean error of 47% of the mean difference. The measurements have errors too, and those of different laboratories sometimes differ severalfold. Only 9 of them aren't on metals (Ge(001), Si(001), TiO2(110), graphene), and there the median error is 31% (0.09 eV), or 26% in PBEsol.", "Against 26 measured adsorption energies of metal atoms, nearly all on metals, r²SCAN+rVV10's median error is 26% (0.53 eV; always guessing the measured median gives 15%), and it binds too strongly in 21. That misses our mark of 10%.", "A harder search from other starts, begun on another potential, was made for 19 random cases of this sort (4 slower ones, on the less symmetric faces above all, had not ended, and may do worse). It changed 1 of 18 barriers by over 0.03 eV (+0.12 eV), and 3 more had a value in only one of the searches. Rearranged structures are only met by chance, and it met one over 0.1 eV below the usual search's lowest in 4 of those cases. In one its lowest site was 0.1 eV (3%) lower.", "Thicker or wider slabs of this sort weren't tried with an adatom."], "meanings": "An adsorption energy is from the clean slab and the free atom, and is negative where the atom binds. A barrier for hopping is the highest saddle on the lowest route that was found from the adatom's lowest site to a copy of it, less that site's energy. A structure counts as rearranged, and not as a site, if an atom of the slab has left its place, or if the adatom lies over 2 Å below where it would touch the slab from above (by covalent radii).", "doubts": ["Some of these results are doubtful; see the notes after them."], "energies_eV": {"barrier for hopping, in the easiest direction": {"r²SCAN+rVV10": 0.38, "rev-vdW-DF2": 0.272, "PBEsol": 0.279, "HSE06": 0.419}, "barrier for hopping, in any other direction": {"r²SCAN+rVV10": 1.007, "rev-vdW-DF2": 0.841, "PBEsol": 0.902, "HSE06": 0.936}, "adsorption energy": {"r²SCAN+rVV10": -2.105, "rev-vdW-DF2": -1.789, "PBEsol": -1.933, "HSE06+D3(BJ)": -1.668}}, "agreement_between_methods": ["The barrier for hopping spans 0.147 eV among these 4 methods, or 44% of their mean size.", "The adsorption energy spans 0.437 eV among these 4 methods, or 23% of their mean size.", "They agree on the sign of each energy that more than one of them gives."], "rates_per_second": {"about": "At 25, 100, 250 and 400 °C, for crossing one copy of that saddle from the site that its barrier counts from, by transition-state theory with no tunnelling or recrossing. Every method takes r²SCAN+rVV10's prefactors, which treat the adatom alone, on a held slab, as a quantum harmonic oscillator. The prefactors haven't been checked against measurements, and an error of 0.1 eV in a barrier changes a rate 49-fold at 25 °C and 5.6-fold at 400 °C.", "hopping, in the easiest direction": {"prefactor": "3.7e12, 3.6e12, 3.6e12, 3.6e12 (from vibrations of 1.6, 4.1 and 6.6 THz at the site, and 2.5 and 4.9 THz across the saddle)", "r²SCAN+rVV10": "1.4e6, 2.7e7, 7.9e8, 5.1e9", "rev-vdW-DF2": "9.3e7, 7.7e8, 8.6e9, 3.3e10", "PBEsol": "7.1e7, 6.2e8, 7.4e9, 2.9e10", "HSE06": "3.0e5, 8.0e6, 3.3e8, 2.6e9", "fastest_over_slowest": "3.1e2, 97, 26, 13"}, "hopping, in any other direction": {"prefactor": "4.9e12, 4.8e12, 4.7e12, 4.7e12 (from vibrations of 1.6, 4.1 and 6.6 THz at the site, and 2.7 and 3.5 THz across the saddle)", "r²SCAN+rVV10": "4.6e-5, 1.2e-1, 9.4e2, 1.4e5", "rev-vdW-DF2": "3.0e-2, 2.1e1, 3.7e4, 2.4e6", "PBEsol": "2.8e-3, 3.2e0, 9.7e3, 8.3e5", "HSE06": "7.4e-4, 1.1e0, 4.6e3, 4.6e5", "fastest_over_slowest": "6.4e2, 1.7e2, 40, 17"}}, "routes_in_r²SCAN+rVV10": {"barrier for hopping, in the easiest direction": "The route runs along [1-210]. On the corrected potential the route has 1 move, of 3.2 Å, and advances by (-3.2, 0.0) Å.", "barrier for hopping, in any other direction": "The route runs across [1-210]. On the corrected potential the route has 2 moves, of 1.9 and 3.5 Å, and advances by (0.0, -5.2) Å."}, "sites_and_saddles_in_r²SCAN+rVV10": {"lowest site": {"nearest_neighbours_A": "1 O at 1.87, 1 Zn at 2.42, 1 Zn at 2.86, 1 Zn at 2.87", "height_over_the_clean_slab's_outermost_atom_A": 1.38, "most_displaced_atom_of_the_slab": "Zn, by 0.43 Å", "adatom's_Bader_charge_e": 0.24, "adatom's_Hirshfeld_moment_muB": 0.56, "cell's_moment_muB": 1.0, "highest_filled_and_lowest_empty_level_at_the_sampled_k_points_from_the_vacuum_eV": {"r²SCAN+rVV10": [-5.1, -4.19], "HSE06+D3(BJ)": [-5.17, -3.69]}, "atoms_around_the_adatom_A": "Cu 0.00 0.00 0.00; O 0.00 -1.28 -1.37; Zn 0.00 2.03 -1.31; Zn 1.66 -0.59 -2.26; Zn -1.66 -0.59 -2.26; O 1.59 1.36 -2.35; O -1.60 1.36 -2.35; Zn 0.00 -3.13 -1.71; O 3.21 -1.25 -1.37; O -3.21 -1.25 -1.37; O 0.00 3.91 -1.40"}, "saddle of the hop in the easiest direction": {"energy_over_the_lowest_site_eV": 0.38, "nearest_neighbours_A": "2 O at 2.17, 1 Zn at 2.40, 1 O at 2.57, 2 Zn at 2.72", "height_over_the_clean_slab's_outermost_atom_A": 1.09, "most_displaced_atom_of_the_slab": "Zn, by 0.39 Å", "adatom's_Bader_charge_e": 0.32, "adatom's_Hirshfeld_moment_muB": 0.35, "cell's_moment_muB": 1.0, "highest_filled_and_lowest_empty_level_at_the_sampled_k_points_from_the_vacuum_eV": {"r²SCAN+rVV10": [-4.93, -4.31], "HSE06+D3(BJ)": [-4.89, -3.84]}, "adatom's_rough_share_of_the_motion_along_the_path": 0.9, "atoms_around_the_adatom_A": "Cu 0.00 0.00 0.00; O -1.47 -1.19 -1.05; O 1.48 -1.19 -1.05; Zn 0.00 -0.68 -2.30; O 0.00 1.27 -2.23; Zn 1.49 1.96 -1.15; Zn -1.49 1.96 -1.15; Zn -1.59 -3.04 -1.40; Zn 1.59 -3.04 -1.40; Zn -3.20 -0.64 -1.85; Zn 3.20 -0.64 -1.85; O 3.17 1.31 -1.97; O -3.18 1.31 -1.97"}, "saddle of the hop in another direction": {"energy_over_the_lowest_site_eV": 1.007, "nearest_neighbours_A": "2 Zn at 2.46", "height_over_the_clean_slab's_outermost_atom_A": 1.61, "most_displaced_atom_of_the_slab": "Zn, by 0.14 Å", "adatom's_Bader_charge_e": 0.15, "adatom's_Hirshfeld_moment_muB": 0.55, "cell's_moment_muB": 1.0, "highest_filled_and_lowest_empty_level_at_the_sampled_k_points_from_the_vacuum_eV": {"r²SCAN+rVV10": [-5.38, -4.63], "HSE06+D3(BJ)": [-5.49, -4.16]}, "adatom's_rough_share_of_the_motion_along_the_path": 0.95, "atoms_around_the_adatom_A": "Cu 0.00 0.00 0.00; Zn 1.61 0.36 -1.83; Zn -1.61 0.36 -1.83; O 0.00 -0.42 -2.64; O -1.61 2.20 -1.61; O 1.61 2.21 -1.61; Zn 0.00 -2.37 -2.44; Zn 0.00 2.80 -2.44; O -1.61 -2.98 -1.60; O 1.61 -2.98 -1.60; O 3.21 -0.40 -2.56; O -3.21 -0.40 -2.56"}}, "in_the_other_searches": {"PBEsol": {"lowest site": {"nearest_neighbours_A": "2 O at 1.91, 1 Zn at 2.39, 1 Zn at 2.77, 1 Zn at 2.78", "size_of_the_adatom's_moment_muB": 0.06}, "saddle of the easiest hop": {"nearest_neighbours_A": "1 O at 1.93, 1 O at 2.25, 1 Zn at 2.40", "size_of_the_adatom's_moment_muB": 0.26}}}, "clean_surface": {"band_edges_on_a_Γ_centred_2x2_mesh_from_the_vacuum_eV": {"r²SCAN+rVV10": [-5.91, -4.65], "HSE06+D3(BJ)": [-6.7, -4.17]}, "the_same_at_the_k_points_of_the_adatom's_runs,_which_can_miss_the_edges": {"r²SCAN+rVV10": [-6.07, -4.2], "HSE06+D3(BJ)": [-6.86, -3.74]}}, "free_atom": {"moment_muB": {"r²SCAN+rVV10": 1.0, "rev-vdW-DF2": 1.0, "PBEsol": 1.0, "HSE06+D3(BJ)": 1.0}}, "notes_on_the_results": {"doubts": ["The separate search in PBEsol gave a lower barrier for hopping in the easiest direction. Its saddle isn't quite r²SCAN+rVV10's, so the difference may be a missed path's, and not the functional's."]}, "run_times": ["r²SCAN+rVV10 relaxation of a clean slab (128 atoms): 177 s on 16 vCPUs (AMD EPYC).", "search for sites and paths on the learned potential PET-MAD-S v1.6.0 (129 atoms): 157 s on 16 vCPUs (Intel Xeon).", "r²SCAN+rVV10 single points that steer the search in the DFT code, 13 runs (129 atoms): 101 to 505 s each on 16 vCPUs (AMD EPYC, AMD EPYC 9755, Intel Xeon, Intel Xeon 6975P-C).", "search for sites and paths on the learned potential PET-OMat-S v1.0.0, corrected to the DFT points so far, 11 runs (129 atoms): 108 to 290 s each on 16 vCPUs (AMD EPYC, Intel Xeon).", "r²SCAN+rVV10 points that settle a minimum, and its search for lower states, in the DFT code, 2 runs (129 atoms): 974 to 1,446 s each on 16 vCPUs (AMD EPYC, AMD EPYC 9755).", "r²SCAN+rVV10 points that settle a saddle, and its search for lower states, in the DFT code, 5 runs (129 atoms): 600 to 1,215 s each on 16 vCPUs (AMD EPYC, Intel Xeon, Intel Xeon 6975P-C).", "r²SCAN+rVV10 single point of a clean slab, with the search for lower states, in the DFT code (128 atoms): 124 s on 16 vCPUs (AMD EPYC).", "r²SCAN+rVV10 states of a free atom in the DFT code (1 atoms): 40 s on 8 vCPUs (AMD EPYC).", "r²SCAN+rVV10 single point of a clean slab, for its band edges, in the DFT code (128 atoms): 7 s on one H200.", "r²SCAN+rVV10 single points for the adatom's vibrations in the DFT code, 3 runs (129 atoms): 827 to 896 s each on 16 vCPUs (AMD EPYC 9755, Intel Xeon).", "rev-vdW-DF2 relaxation of a clean slab, 2 runs (128 atoms): 33 to 136 s each on 16 vCPUs (AMD EPYC).", "rev-vdW-DF2 single point of a clean slab, with the search for lower states, in the DFT code (128 atoms): 88 s on 16 vCPUs (AMD EPYC).", "rev-vdW-DF2 states of a free atom in the DFT code (1 atoms): 20 s on 8 vCPUs (AMD EPYC).", "rev-vdW-DF2 points that settle a minimum, and its search for lower states, in the DFT code (129 atoms): 541 s on 16 vCPUs (AMD EPYC).", "rev-vdW-DF2 points that settle a saddle, and its search for lower states, in the DFT code, 2 runs (129 atoms): 644 to 702 s each on 16 vCPUs (AMD EPYC, Intel Xeon 6975P-C).", "PBEsol relaxation of a clean slab, 2 runs (128 atoms): 18 to 107 s each on 16 vCPUs (AMD EPYC).", "PBEsol single point of a clean slab, with the search for lower states, in the DFT code (128 atoms): 101 s on 16 vCPUs (AMD EPYC).", "PBEsol states of a free atom in the DFT code (1 atoms): 11 s on 8 vCPUs (AMD EPYC).", "PBEsol points that settle a minimum, and its search for lower states, in the DFT code, 2 runs (129 atoms): 203 to 527 s each on 16 vCPUs (AMD EPYC, Intel Xeon 6975P-C).", "PBEsol points that settle a saddle, and its search for lower states, in the DFT code, 3 runs (129 atoms): 452 to 535 s each on 16 vCPUs (Intel Xeon, Intel Xeon 6975P-C).", "PBEsol single points that steer the search in the DFT code, 7 runs (129 atoms): 107 to 315 s each on 16 vCPUs (AMD EPYC, AMD EPYC 9755, Intel Xeon).", "HSE06+D3(BJ) single point of a clean slab, with the search for lower states, in the DFT code (128 atoms): 51 s on one H200.", "HSE06+D3(BJ) states of a free atom in the DFT code (1 atoms): 29 s on 8 vCPUs (AMD EPYC).", "HSE06+D3(BJ) single point of a clean slab, for its band edges, in the DFT code (128 atoms): 11 s on one H200.", "HSE06+D3(BJ) single points, with the search for lower states, in the DFT code (129 atoms): 6,781 s on 32 vCPUs (Intel Xeon)."]}